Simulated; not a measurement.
{"material": "amorphous SiO₂/largely crystalline HfO₂ with an oxide layer of 50% Ge and 50% Lu, at 10.9×10¹⁴ cations/cm²", "family": "thinner and thicker dipole layers between amorphous silica and largely crystalline hafnia", "design": {"dopant": "Ge", "codopant": "Lu", "share": 50, "cations": 12}, "added_cations_1e14_per_cm2": {"Ge": 5.44, "Lu": 5.44}, "method": "Learned potentials made this structure. NEP89 quenched the two films, and PET-MAD relaxed them, and then, with every mass set to 25 u, melted the middle of the stack at 5000 K, held it at 3200 K for 4.5 ps, cooled it to 1400 K in 9 ps and then to 100 K, and relaxed it. r²SCAN at 500 eV (PAW, Γ point, dipole correction) then relaxed it for up to 12 steps, towards 0.12 eV/Å. Atoms tagged 0 stayed where the potentials put them, and those tagged 2 moved as one body. The undoped stacks' and crystalline oxides' values were calculated beforehand in the DFT code, with the same PAW files. A threshold shift is the vacuum step of a blank, which is the same stack with a layer of HfO₂, less this stack's. The blank's layer has as many cations as this one. What HSE06 adds to the blank is taken from a blank with eight. No cell was tested for whether bonds still join the silica to the hafnia.", "check_against_measurements": "At this dose the method failed its check. With La, Al and Y, mean shifts from the blank were 0.37 V off, where predicting no shift gives 0.29, though the three came out in the measured order. From the stack with no layer, which wasn't the check's zero, they were 0.20 V off. The measured values were interpolated or scaled from other doses, and the other elements and quantities are unchecked at this one. No measured shift was compared for Ge. No measured shift was compared for Lu.", "limits": "There is no silicon channel, gate metal or fixed charge, and the layer was put at the interface by hand. The potentials have no explicit long-range electrostatics. PET-MAD's energies favour large dipoles more than r²SCAN's do, so it probably exaggerates differences between layers. The slab's free faces can set its gap. The melt's height is fixed by an assumed volume for each oxide, which the added thickness mostly repeats.", "note": "This is one small glass. Its step scatters from glass to glass by 0.6 to 1.2 V, depending on the layer, so only the mean of many is a prediction. A state's shares are as the DFT code divides it among the atoms, and another division would give other shares.", "zero_of_the_shifts": "The blank only adds HfO₂ to HfO₂, which should shift nothing, yet its vacuum step lies 0.41 ± 0.05 V from that of the stack with no layer, for an unknown cause. So the zero of these shifts is unsure by about that much, and those from the blank were mostly more negative than the measured ones. This layer's mean shift is negative from the blank and positive from the stack with no layer, so the calculation doesn't show which way it moves a threshold.", "threshold_shift_of_all_cells_V": {"mean": -0.181, "standard_error": 0.082, "cells": 127, "mean_from_the_stack_with_no_layer": 0.219}, "r2SCAN": {"vacuum_step_hafnia_less_silica_eV": 0.309, "slab_gap_eV": 3.143, "highest_filled_state_shares": {"O": 0.9, "Si": 0.0, "Hf": 0.0, "Lu": 0.07, "Ge": 0.03}, "lowest_empty_state_shares": {"O": 0.62, "Si": 0.36, "Hf": 0.0, "Lu": 0.01, "Ge": 0.0}, "threshold_shift_V": -1.01, "largest_force_left_eV_per_angstrom": 0.066, "dopants": {"Ge": {"effective_coordination_number": 4.1, "oxygen_bond_angstrom": 1.771, "share_of_its_oxygens_on_Si": 0.18, "share_of_its_oxygens_on_Hf": 0.36}, "Lu": {"effective_coordination_number": 5.03, "oxygen_bond_angstrom": 2.194, "share_of_its_oxygens_on_Si": 0.31, "share_of_its_oxygens_on_Hf": 0.38}}, "Si_O_Si_bridges": 41, "oxygens_on_one_Si": 12, "O_O_bonds": 0}, "structure_from_the_learned_potentials": {"cell_angstrom": [10.5, 10.5, 31.0], "elements": "O O O O O O Si Si O Si Si O Si Si O O O Si O O O O O Si O Si O O O O O O Si O O Si Si Si O Si O O O O Si O O O Si O O Si Si Si O Si O O O Si O Si O O O Si O O O Si O O O Hf O Hf O O Hf O O O O O Hf Hf O O O O O O Hf O Hf O O O O Hf O O O O O O Hf Hf Hf Hf O O Hf O O O Hf Hf O O O Hf O O O Hf Hf Hf O Hf O O O Hf Hf O O Hf O O O O O Hf O O Lu O O Ge O Ge Ge O O O O O O O Ge Ge O O O Lu O O O Ge O O Lu Lu Lu Lu O", "tags": "010010110101110000001111100001100101110110010101000011100010001111111111211221122212122212112112111122211112121122222122212122222121121112112111111111111111111111111111111111111", "positions_angstrom": [[6.141, 8.973, 7.662], [0.069, 1.811, 12.363], [9.391, 1.949, 9.422], [10.166, 5.298, 6.616], [1.217, 7.739, 10.098], [6.963, 2.756, 8.774], [8.332, 3.196, 9.538], [1.581, 2.336, 12.423], [1.742, 6.793, 5.844], [4.68, 8.675, 10.731], [8.683, 5.002, 7.222], [8.859, 0.194, 11.482], [7.143, 4.259, 12.24], [3.684, 0.046, 13.16], [5.403, 3.307, 6.816], [3.148, 7.397, 8.02], [1.824, 9.548, 8.345], [3.17, 6.574, 6.616], [3.683, 3.306, 8.794], [4.172, 9.455, 9.411], [4.003, 9.372, 12.005], [8.463, 0.973, 13.842], [8.463, 7.605, 12.378], [2.98, 3.83, 10.195], [6.878, 9.796, 15.168], [0.199, 6.823, 6.366], [8.494, 9.266, 6.938], [4.538, 7.1, 5.887], [6.724, 8.22, 5.366], [4.304, 4.41, 10.983], [0.208, 5.61, 14.296], [7.877, 6.436, 7.0], [0.592, 8.653, 8.932], [2.098, 5.238, 10.143], [10.077, 9.801, 9.415], [9.024, 0.401, 9.914], [2.17, 6.698, 10.864], [7.621, 0.743, 15.207], [7.638, 0.006, 9.176], [6.923, 7.38, 12.126], [6.479, 1.893, 15.189], [3.407, 5.007, 6.867], [8.854, 4.558, 8.795], [4.072, 2.855, 14.809], [5.357, 8.448, 6.305], [6.046, 6.256, 17.863], [4.016, 9.436, 6.647], [5.002, 0.962, 13.261], [8.147, 7.855, 6.156], [7.968, 3.675, 6.536], [6.979, 1.038, 6.829], [7.304, 10.127, 7.649], [5.412, 2.341, 14.074], [5.103, 5.632, 10.315], [0.021, 9.78, 13.453], [4.506, 4.257, 7.783], [0.11, 7.644, 7.768], [5.345, 5.358, 8.696], [6.238, 8.288, 10.87], [3.329, 9.028, 8.095], [9.567, 7.525, 5.388], [6.842, 2.643, 7.164], [7.875, 3.46, 11.051], [5.824, 7.348, 13.263], [3.221, 9.607, 14.395], [9.667, 0.539, 12.869], [4.018, 7.016, 10.624], [2.456, 1.039, 12.858], [6.463, 5.734, 11.273], [1.636, 4.826, 14.44], [1.876, 7.03, 12.378], [2.157, 2.675, 10.901], [10.331, 3.59, 25.632], [3.338, 9.298, 20.233], [3.295, 0.108, 21.904], [10.329, 10.28, 24.106], [5.08, 9.162, 23.819], [4.952, 5.291, 20.07], [5.048, 6.703, 21.538], [5.079, 6.44, 23.62], [5.08, 3.91, 23.81], [6.827, 3.591, 25.629], [4.976, 2.802, 20.035], [8.579, 9.165, 23.814], [5.111, 1.392, 21.478], [6.829, 5.029, 24.1], [10.332, 6.396, 25.572], [10.327, 1.147, 25.583], [5.037, 7.927, 16.036], [1.578, 9.16, 23.815], [10.318, 5.314, 21.927], [3.298, 5.292, 22.006], [1.578, 7.688, 25.203], [6.903, 8.786, 18.005], [4.208, 7.479, 17.864], [8.58, 3.915, 23.817], [6.852, 0.039, 21.956], [1.563, 0.218, 19.869], [3.357, 7.83, 21.766], [6.808, 9.228, 20.141], [5.087, 1.189, 23.622], [8.579, 6.442, 23.617], [3.326, 8.836, 25.634], [0.818, 10.432, 17.493], [6.757, 7.83, 21.648], [10.22, 2.496, 21.088], [3.342, 4.009, 20.391], [1.579, 2.441, 25.208], [8.606, 6.536, 21.513], [5.079, 7.689, 25.206], [1.728, 3.994, 15.865], [8.479, 7.899, 19.938], [10.332, 5.027, 24.1], [3.33, 6.394, 25.575], [1.584, 6.437, 23.617], [10.328, 8.837, 25.63], [3.329, 10.274, 24.105], [10.333, 9.067, 19.94], [6.829, 6.397, 25.574], [6.83, 8.838, 25.632], [8.58, 1.195, 23.622], [1.535, 1.471, 21.508], [1.581, 3.908, 23.813], [5.144, 10.492, 20.069], [3.331, 3.588, 25.63], [3.33, 5.026, 24.1], [8.578, 7.692, 25.202], [5.081, 2.443, 25.204], [3.332, 1.146, 25.575], [8.674, 1.19, 21.513], [1.575, 1.188, 23.625], [7.998, 7.286, 15.982], [2.928, 5.783, 14.449], [6.83, 10.28, 24.107], [6.638, 4.078, 20.126], [10.424, 0.05, 21.966], [8.996, 3.431, 15.869], [8.58, 2.442, 25.209], [4.96, 7.926, 19.816], [1.66, 8.128, 20.004], [6.834, 1.148, 25.582], [10.286, 7.815, 21.574], [10.065, 5.746, 17.218], [1.562, 6.675, 21.486], [6.833, 5.27, 21.93], [2.401, 6.805, 17.344], [3.982, 7.5, 14.212], [1.925, 2.656, 19.609], [0.637, 8.038, 15.488], [1.487, 1.329, 18.308], [8.11, 5.046, 13.154], [0.698, 7.111, 17.026], [9.851, 2.072, 16.366], [6.955, 3.753, 18.193], [6.442, 4.8, 15.477], [2.808, 1.688, 17.12], [0.028, 2.438, 18.004], [1.699, 5.285, 19.966], [3.506, 9.228, 18.209], [1.74, 3.708, 13.225], [5.932, 4.648, 17.086], [3.212, 3.191, 16.306], [3.234, 2.609, 21.843], [6.003, 3.358, 12.927], [0.496, 1.511, 15.195], [8.312, 6.801, 18.133], [4.206, 4.188, 17.363], [8.594, 0.8, 16.491], [10.217, 8.077, 18.17], [6.739, 8.466, 16.272], [7.135, 2.498, 21.261], [8.604, 10.421, 19.964], [10.446, 7.591, 13.4], [1.309, 10.141, 15.477], [8.577, 5.24, 15.185], [10.479, 4.08, 19.612], [8.531, 5.224, 19.849]]}, "structure_after_r2SCAN": {"cell_angstrom": [10.5, 10.5, 31.0], "elements": "O O O O O O Si Si O Si Si O Si Si O O O Si O O O O O Si O Si O O O O O O Si O O Si Si Si O Si O O O O Si O O O Si O O Si Si Si O Si O O O Si O Si O O O Si O O O Si O O O Hf O Hf O O Hf O O O O O Hf Hf O O O O O O Hf O Hf O O O O Hf O O O O O O Hf Hf Hf Hf O O Hf O O O Hf Hf O O O Hf O O O Hf Hf Hf O Hf O O O Hf Hf O O Hf O O O O O Hf O O Lu O O Ge O Ge Ge O O O O O O O Ge Ge O O O Lu O O O Ge O O Lu Lu Lu Lu O", "tags": "010010110101110000001111100001100101110110010101000011100010001111111111211221122212122212112112111122211112121122222122212122222121121112112111111111111111111111111111111111111", "positions_angstrom": [[6.141, 8.973, 7.662], [0.148, 1.765, 12.327], [9.391, 1.949, 9.422], [10.166, 5.298, 6.616], [1.231, 7.722, 10.081], [6.963, 2.756, 8.774], [8.338, 3.193, 9.54], [1.661, 2.284, 12.387], [1.742, 6.793, 5.844], [4.746, 8.668, 10.705], [8.683, 5.002, 7.222], [8.876, 0.199, 11.484], [7.224, 4.284, 12.245], [3.818, 0.052, 13.129], [5.403, 3.307, 6.816], [3.148, 7.397, 8.02], [1.824, 9.548, 8.345], [3.17, 6.574, 6.616], [3.683, 3.306, 8.794], [4.172, 9.455, 9.411], [4.11, 9.372, 11.982], [8.552, 0.952, 13.839], [8.537, 7.636, 12.256], [3.006, 3.83, 10.205], [6.965, 9.775, 15.128], [0.199, 6.823, 6.366], [8.494, 9.266, 6.938], [4.538, 7.1, 5.887], [6.724, 8.22, 5.366], [4.337, 4.406, 10.985], [0.354, 5.567, 14.189], [7.877, 6.436, 7.0], [0.592, 8.653, 8.932], [2.137, 5.249, 10.159], [10.077, 9.801, 9.415], [9.027, 0.403, 9.923], [2.222, 6.719, 10.856], [7.717, 0.713, 15.206], [7.638, 0.006, 9.176], [6.999, 7.382, 12.053], [6.569, 1.858, 15.186], [3.407, 5.007, 6.867], [8.854, 4.558, 8.795], [4.17, 2.816, 14.768], [5.357, 8.448, 6.305], [6.248, 6.179, 17.793], [4.016, 9.436, 6.647], [5.134, 0.972, 13.2], [8.147, 7.855, 6.156], [7.968, 3.675, 6.536], [6.979, 1.038, 6.829], [7.304, 10.127, 7.649], [5.528, 2.33, 14.061], [5.136, 5.624, 10.321], [0.1, 9.747, 13.389], [4.506, 4.257, 7.783], [0.11, 7.644, 7.768], [5.345, 5.358, 8.696], [6.3, 8.26, 10.773], [3.329, 9.028, 8.095], [9.567, 7.525, 5.388], [6.842, 2.643, 7.164], [7.918, 3.46, 11.05], [5.879, 7.357, 13.168], [3.378, 9.626, 14.378], [9.737, 0.515, 12.855], [4.061, 7.017, 10.596], [2.57, 1.004, 12.786], [6.514, 5.724, 11.241], [1.775, 4.779, 14.371], [1.987, 7.107, 12.363], [2.18, 2.649, 10.851], [10.49, 3.514, 25.548], [3.504, 9.22, 20.149], [3.453, 0.033, 21.816], [10.489, 10.204, 24.023], [5.239, 9.086, 23.735], [5.099, 5.217, 19.975], [5.205, 6.626, 21.455], [5.238, 6.364, 23.536], [5.24, 3.834, 23.726], [6.987, 3.515, 25.545], [5.125, 2.728, 19.982], [8.739, 9.089, 23.73], [5.265, 1.306, 21.399], [6.989, 4.953, 24.016], [10.491, 6.32, 25.488], [10.487, 1.071, 25.5], [5.176, 7.837, 15.97], [1.738, 9.084, 23.731], [10.466, 5.225, 21.82], [3.463, 5.228, 21.927], [1.738, 7.612, 25.12], [7.056, 8.717, 17.92], [4.366, 7.36, 17.801], [8.74, 3.839, 23.734], [7.008, -0.036, 21.867], [1.737, 0.154, 19.783], [3.526, 7.766, 21.69], [6.97, 9.164, 20.064], [5.247, 1.113, 23.539], [8.739, 6.366, 23.533], [3.486, 8.76, 25.55], [0.948, 10.406, 17.426], [6.915, 7.76, 21.569], [10.378, 2.41, 21.044], [3.495, 3.935, 20.33], [1.739, 2.365, 25.124], [8.752, 6.466, 21.428], [5.238, 7.613, 25.122], [1.849, 3.976, 15.809], [8.637, 7.838, 19.86], [10.491, 4.951, 24.016], [3.49, 6.318, 25.492], [1.743, 6.361, 23.534], [10.487, 8.761, 25.547], [3.489, 10.198, 24.022], [10.485, 9.001, 19.889], [6.988, 6.321, 25.491], [6.989, 8.762, 25.548], [8.74, 1.119, 23.539], [1.704, 1.389, 21.443], [1.741, 3.832, 23.73], [5.299, 10.418, 19.986], [3.49, 3.512, 25.547], [3.49, 4.95, 24.017], [8.738, 7.616, 25.118], [5.24, 2.367, 25.121], [3.492, 1.07, 25.491], [8.833, 1.114, 21.439], [1.735, 1.112, 23.542], [8.152, 7.269, 15.859], [3.091, 5.697, 14.328], [6.989, 10.204, 24.024], [6.786, 4.0, 20.044], [10.588, -0.042, 21.872], [9.136, 3.33, 15.727], [8.739, 2.366, 25.125], [5.119, 7.842, 19.734], [1.816, 8.068, 19.949], [6.993, 1.072, 25.499], [10.437, 7.73, 21.501], [10.172, 5.712, 17.038], [1.725, 6.613, 21.412], [6.987, 5.194, 21.84], [2.549, 6.719, 17.22], [4.05, 7.489, 14.17], [2.064, 2.598, 19.555], [0.807, 7.99, 15.408], [1.627, 1.291, 18.258], [8.221, 5.108, 13.09], [0.846, 7.046, 16.942], [9.984, 2.003, 16.319], [7.072, 3.624, 18.115], [6.619, 4.718, 15.418], [2.953, 1.678, 17.087], [0.162, 2.397, 17.948], [1.859, 5.225, 19.896], [3.667, 9.107, 18.115], [1.86, 3.656, 13.167], [6.095, 4.574, 17.023], [3.332, 3.179, 16.269], [3.382, 2.543, 21.784], [6.097, 3.379, 12.93], [0.619, 1.45, 15.128], [8.47, 6.753, 18.051], [4.341, 4.199, 17.288], [8.704, 0.753, 16.476], [10.402, 7.999, 18.111], [6.87, 8.41, 16.194], [7.307, 2.422, 21.161], [8.764, 10.352, 19.886], [10.505, 7.57, 13.373], [1.454, 10.096, 15.438], [8.749, 5.179, 15.146], [10.618, 4.023, 19.635], [8.669, 5.16, 19.746]]}, "run_times": ["melt and quench of 2 cells with the learned potential PET-MAD, 64 runs (177 atoms): 4,263 to 6,006 s each on 4 vCPUs (AMD EPYC).", "r²SCAN relaxation, 127 runs (177 atoms): 154 to 1,325 s each on 16 vCPUs (AMD EPYC, Intel Xeon).", "HSE06 single point, 4 runs (177 atoms): 616 to 988 s each on 16 vCPUs (AMD EPYC, Intel Xeon).", "r²SCAN relaxation (177 atoms): 655 s on 16 vCPUs (Intel Xeon)."]}